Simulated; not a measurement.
{"formula": "MgAl2SiN4", "space_group": "I-42m", "property": "point defect", "of": {"defect": "Al on Si's site"}, "method": {"name": "DD-RSH-CAM supercell at one k-point, with the atoms held where r²SCAN left them after a search in PBEsol, and corrected for its size", "program": "VASP 6.6.1, with our DFT code for the band gap and the permittivities, and pydefect 0.10.1 for the correction"}, "notes": ["Charges from +1 to −1 were calculated, in a supercell of 80 atoms whose images lie 9.5 Å apart. There, at one mean-value k-point, away from Γ, VASP relaxed ten defect structures with PBEsol, and then, with r²SCAN, the best at each charge that the defect held. A relaxation stops, often at its first step in the second functional, once it is predicted to gain under 4 meV more in the first or 8 meV in the second, and that gain is counted. One that runs out of steps may have up to 50 meV left. The size correction (after Kumagai and Oba) uses a static permittivity of 7.8 to 8.6 by axis.", "VASP then ran DD-RSH-CAM on four of the defect's structures and on the perfect cell, with the atoms held. Those are the states that were stable in r²SCAN or might become so, and the hybrid hasn't tested any other charge. The valence-band top is the perfect cell's highest level, moved by r²SCAN's step from its k-point to the true top, and the gap of 5.5 eV is DD-RSH-CAM's by our DFT code. DD-RSH-CAM's share of exact exchange falls from 100% at short range to 24% at long range, which is the inverse of the crystal's electronic permittivity, and is half way between at 0.3 Å.", "Each charge's spin was chosen at a k-point that splits degenerate levels, and in PBEsol unless another came close there, so a higher one may be the true one. Only the nearest neighbours are listed, so longer bonds may be left out.", "The remaining notes are on the crystal's structure and ground state.", "The gap in r²SCAN is typically 20 to 30% too narrow, by our tests."], "caution": "Some of these results are doubtful; see the notes after them.", "structure": {"cell": {"a": 4.466, "c": 8.417}, "sites": [["Mg", "2a", 0, 0, 0], ["Al", "4d", 0, 0.5, 0.25], ["Si", "2b", 0, 0, 0.5], ["N", "8i", 0.2211, 0.2211, 0.3737]], "relaxed_in": "r²SCAN", "starting_structure": "a calculated one from the Alexandria database"}, "values": {"host_band_gap_eV": 5.5, "stable_charges": null, "transition_levels": [{"charges": "+1/0", "above_valence_band_eV": null, "below_conduction_band_eV": null}, {"charges": "0/-1", "above_valence_band_eV": 1.54, "below_conduction_band_eV": 3.96}]}, "ground_state": {"method": "r²SCAN", "program": "our DFT code", "energy_above_hull_meV_per_atom": 43, "magnetic_order": "none"}, "notes_on_the_results": {"notes": ["The study in r²SCAN has these doubts. At a charge of +1, but for the move of the valence-band top to HSE06's, holes are bound hardly more deeply than in the perfect crystal, if at all, and may lie on the host. So that charge isn't counted. By this method a hole also traps itself in the perfect crystal, by 0.37 eV, so no more than the rest of its depth binds it to the defect. Whether a charge more positive than 0 is stable isn't known, since that turns on an energy that this method can't give. The hybrid ran only on its structures, so a level beside a charge of +1 isn't settled here either.", "As the Fermi level rises through the gap, the defect's charge seems to go from +1 to 0, then −1. (+1/0) isn't settled, and came out 0.74 eV above the valence-band top and 4.76 eV below the conduction-band bottom. (0/−1) lies 1.54 eV above the valence-band top and 3.96 eV below the conduction-band bottom.", "Counting from the valence-band top, the study from r²SCAN's energies, in HSE06's gap of 4.5 eV, has (+1/0) unsettled at 0.41 eV; (0/−1) at 1.24 eV. That puts (0/−1) 3.24 eV below HSE06's conduction-band bottom. That study's energy at a charge of 0 isn't plain r²SCAN's, whose self-interaction tends to spread a carrier. The trapped hole's energy is taken from its orbital, as calculated in the same structure without that carrier. Not all of that study's levels are settled.", "At a charge of −1, it has 4 N at 1.86 Å, where Si had 4 N at 1.75 Å. At a charge of 0, with one unpaired electron and 81% of the atoms' spin on two N, it has 4 N at 1.83 to 1.88 Å, where Si had 4 N at 1.75 Å. At a charge of +1, with two unpaired electrons and 78% of the atoms' spin on four N, it has 4 N at 1.85 Å, where Si had 4 N at 1.75 Å.", "With self-interaction taken out, the study in r²SCAN traps a hole 1.24 eV from the valence-band top, at a charge of 0. Methods can differ by half an eV or more on such a carrier, even on one structure."], "on_the_method": {"known_error": "This sort of defect wasn't checked systematically, but donors' levels deeper than 0.1 eV were 0.4 eV from measured ones on average, and anion vacancies' 0.2 eV."}}, "run_times": {"this_property": ["Our DFT code, r²SCAN DFPT permittivity and Born charges with their ground state (8 atoms, 5×5×5 k-mesh, further k-points of its own for the field's response): 9 s on 4 vCPUs (AMD EPYC).", "Our DFT code, RPA@r²SCAN dielectric matrix at one q-point with its ground state (8 atoms, 9 k-points, 753 empty bands, 150 eV screening cutoff): 12 s on 4 vCPUs (Intel Xeon).", "Our DFT code, DD-RSH-CAM single point (8 atoms, 75 k-points): 9 s on 16 vCPUs (Intel Xeon).", "Our DFT code, DD-RSH-CAM's screened stand-in single point with band energies (8 atoms, 75 k-points, bands at 4 k-points): 24 s on 16 vCPUs (AMD EPYC).", "Our DFT code, r²SCAN single point (8 atoms, 5×5×5 k-mesh): 6 s on 4 vCPUs (AMD EPYC).", "Our DFT code, HSE06 single point with band energies (8 atoms, 75 k-points, bands at 4 k-points): 20 s on 16 vCPUs (AMD EPYC).", "Our DFT code, r²SCAN single point with band energies (8 atoms, 245 k-points, bands at 4 k-points): 7 s on 4 vCPUs (AMD EPYC).", "Our DFT code, r²SCAN DFPT Γ-point phonons, permittivity and Born charges with their ground state (8 atoms, 5×5×5 k-mesh, further k-points of its own for the field's response): 16 s on 4 vCPUs (Intel Xeon 6975P-C).", "pydefect, finite-size charge corrections, 16 runs: 2 to 4 s each on 4 vCPUs (AMD EPYC), summing to 40 s.", "Its runs, timed or not, include those on the perfect crystal, and the semilocal search for the defect's structures."]}}